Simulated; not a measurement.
{"formula": "Nb15MoO40F", "space_group": "C2", "property": "effective masses", "method": {"name": "r²SCAN without spin–orbit coupling or phonons, as the bare bands' conductivity masses, averaged over each edge's carriers at 300 K", "program": "The DFT code and BoltzTraP2 26.3.1", "known_error": "We have no test on bands as narrow as its holes', whose masses depend strongly on the functional, and whose real carriers often hop as small polarons, while in our tests the electrons' masses of 12 semiconductors were 8% off HSE06's."}, "notes": ["A carrier's mass is the harmonic mean over directions.", "The distance to the next band is the least at one k-point, among the states within 0.1 eV of the edge.", "Values are capped at 50 mₑ. A heavier mass is only rough, and the interpolation's noise can make it far too light.", "Coordinates of k are in the reciprocal axes of the conventional cell.", "The remaining notes are on the crystal's structure and ground state.", "The gap in r²SCAN is typically 20 to 30% too narrow, by our tests."], "caution": "Some of these results are doubtful; see the notes after them.", "structure": {"cell": {"a": 22.294, "b": 3.861, "c": 20.269, "beta": 114.35}, "sites": [["Nb", "2a", 0, 0, 0], ["Nb", "4c", 0.0051, 0.004, 0.2713], ["Nb", "4c", 0.0984, 0.5077, 0.6873], ["Nb", "4c", 0.13, 1.0041, 0.9217], ["Nb", "4c", 0.1355, 0.9523, 0.1935], ["Nb", "4c", 0.1403, 0.9916, 0.4652], ["Nb", "4c", 0.2288, 0.4969, 0.6109], ["Nb", "4c", 0.2349, 0.5021, 0.8834], ["Mo", "2b", 0, 0.2497, 0.5], ["O", "4c", 0.0117, 0.5027, 0.7174], ["O", "4c", 0.0187, 0.501, 0.5783], ["O", "4c", 0.0663, 1.0018, 0.8246], ["O", "4c", 0.0661, 0.9899, 0.0968], ["O", "4c", 0.0697, -0.0025, 0.2388], ["O", "4c", 0.0683, 1.005, 0.9628], ["O", "4c", 0.0708, 1.0021, 0.5128], ["O", "4c", 0.0711, 0.9989, 0.3762], ["O", "4c", 0.0733, 1.0035, 0.6859], ["O", "4c", 0.1376, 0.4866, 0.199], ["O", "4c", 0.1492, 0.5025, 0.9173], ["O", "4c", 0.1513, 0.4982, 0.4935], ["O", "4c", 0.1549, 0.502, 0.6414], ["O", "4c", 0.1578, 0.5026, 0.7801], ["O", "4c", 0.2043, 1.0021, 0.0218], ["O", "4c", 0.2063, -0.0043, 0.1589], ["O", "4c", 0.2079, 0.993, 0.2985], ["O", "4c", 0.2083, 1.001, 0.4354], ["O", "4c", 0.2112, 0.9984, 0.584], ["O", "4c", 0.2108, 1.0022, 0.8857], ["F", "2a", 0, 0.4992, 0]], "relaxed_in": "r²SCAN", "starting_structure": "a calculated one from the Materials Project"}, "values": {"electron_mass_mₑ": 1.6, "electron_masses_by_direction_mₑ": {"along b": 0.59, "at 6° from the normal to the bc plane": 8.3, "at 6° from c": 14}, "electron_density_of_states_mass_mₑ": 2.3, "effective_density_of_conduction_states_at_300_K_per_cm3": 8.8e+19, "conduction_bottom_at": "zone-boundary point k = (1, 0, −0.5)", "distance_to_the_next_conduction_band_eV": 0.02, "hole_mass_mₑ": 6.4, "hole_masses_by_direction_mₑ": {"along b": 2.7, "at 6° from c": 12, "at 6° from the normal to the bc plane": "over 50"}, "hole_density_of_states_mass_mₑ": 6.1, "effective_density_of_valence_states_at_300_K_per_cm3": 3.7e+20, "valence_top_at": "zone-boundary point k = (0.5, 0.5, −0.5)", "distance_to_the_next_valence_band_eV": 0.0}, "ground_state": {"method": "r²SCAN", "program": "dft", "energy_above_hull_meV_per_atom": 16, "magnetic_order": "none"}, "notes_on_the_results": {"notes": ["Holes, whose edge lies at the zone-boundary point k = (0.5, 0.5, −0.5): 2.74 mₑ along b, 12.3 at 6° from c and 52 at 6° from the normal to the bc plane, with a harmonic mean of 6.44. Their density-of-states mass, with all bands and valleys, is 6.05 mₑ. At the edge's own wavevector, the next band lies 0.05 eV lower. Among the states within 0.1 eV of the edge, that vertical distance falls to zero.", "HSE06 puts the conduction bottom at Γ, so the electrons' masses may differ from these."]}, "run_times": {"this_property": ["r²SCAN single point with band energies, 6 runs (57 atoms, 12 k-points): from 19 s (bands at 1 k-point) to 4.7 min (bands at 320 k-points) on 16 vCPUs (AMD EPYC), summing to 17 min.", "BoltzTraP2, band interpolation and Boltzmann transport (57 atoms, 15 bands, 417 irreducible k-points): 4 s on 4 vCPUs (AMD EPYC).", "Together these used 4.5 vCPU-hours."]}}